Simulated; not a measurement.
{"formula": "Yb3Ni7B2", "space_group": "P6_3/mmc", "property": "relaxed structure and formation energy", "method": {"name": "r²SCAN", "program": "our DFT code", "known_error": "On alloys and other crystals with few anions or none in our tests, it missed measured formation enthalpies by 0.05 eV per atom and volumes by 1.5% on average. Its competing phases and elements may have used any of our builds. Put on one zero, their energies agreed within 0.13 meV per atom in nine of ten, but about one magnetic run in fifty ended in another state."}, "notes": ["A learned potential took the relaxation's first steps, and DFT finished it. No distortion of lower symmetry was looked for, except any that an order of spins or orbitals brings, so the crystal may be unstable against one.", "The values with spin–orbit coupling rest on a further run, with no atom moved and the spins started along c. All the others leave it out. In our tests on six compounds, our DFT code and VASP differed by 0.01 eV per atom on average in the coupling's effect on the formation energy.", "The hull is built from a list of measured and predicted phases of these elements, in the same method. Most of those were relaxed by a learned potential and then loosely by DFT, which in a few left the potential's cell as it was.", "In our tests the cohesive energies of 22 transition metals missed by 0.4 eV per atom on average, and a compound carries its elements' errors in proportion.", "A label such as Yb1 counts that element's sites, in the structure's order.", "The formation energy is relative to fcc Yb, ferromagnetic fcc Ni and α-rhombohedral B.", "r²SCAN binds trivalent Yb too weakly, by about 0.6 eV for each Yb atom beyond its usual error, and divalent YbCl₂ by 0.4, in our tests against measurement. It also puts Yb's filled 4f levels too high, which narrows the gap of a compound of divalent Yb or closes it."], "caution": "Some of these results are doubtful; see the notes after them.", "structure": {"cell": {"a": 5.025, "c": 14.104}, "sites": [["Yb", "2c", "1/3", "2/3", 0.25], ["Yb", "4f", "1/3", "2/3", 0.0332], ["Ni", "2a", 0, 0, 0], ["Ni", "12k", 0.1651, 0.3302, 0.6504], ["B", "2b", 0, 0, 0.25], ["B", "2d", "1/3", "2/3", 0.75]], "relaxed_in": "r²SCAN", "before_relaxation": {"source": "a calculated one from the Materials Project", "space_group": "P6_3/mmc", "cell": {"a": 5.011, "c": 14.019}, "sites": [["Yb", "2c", "1/3", "2/3", 0.25], ["Yb", "4f", "1/3", "2/3", 0.0344], ["Ni", "2a", 0, 0, 0], ["Ni", "12k", 0.1655, 0.331, 0.65], ["B", "2b", 0, 0, 0.25], ["B", "2d", "1/3", "2/3", 0.75]]}}, "values": {"formation_energy_eV_per_atom": -0.442, "energy_above_hull_meV_per_atom": 0, "cohesive_energy_eV_per_atom": 4.69, "band_gap_eV": 0.0, "states_at_fermi_level_per_eV_per_atom": null, "unenhanced_sommerfeld_coefficient_mJ_per_K2_per_mol_of_atoms": null, "density_g_per_cm3": 10.25, "volume_Å3_per_atom": 12.85, "magnetic_order": "antiferromagnetic", "kind_of_order_is_decided_in_this_method": null, "net_moment_μB_per_formula_unit": 0.0, "formation_energy_with_spin_orbit_eV_per_atom": -0.464, "band_gap_with_spin_orbit_eV": 0.0, "states_at_fermi_level_with_spin_orbit_per_eV_per_atom": null, "dimensions_of_bonding": 3, "is_polar": false, "nearest_neighbours_Å": {"Ni–B": 2.01, "Ni–Ni": 2.49, "Yb–Ni": 2.88}, "neighbours": {"Yb1": "12 Ni at 2.88 Å, 6 B at 2.90 Å and 2 Yb at 3.06 Å", "Yb2": "12 Ni (3 at 2.94, 3 at 2.97 and 6 at 3.01 Å) and 4 Yb (3 at 3.05 and 1 at 3.06 Å)", "Ni1": "6 Ni at 2.56 Å and 6 Yb at 2.94 Å [icosahedron]", "Ni2": "2 B at 2.01 and 2.03 Å (92° apart), 6 Ni at 2.49 to 2.81 Å and 5 Yb (2 at 2.88, 1 at 2.97 and 2 at 3.01 Å)", "B1": "6 Ni at 2.01 Å and 3 Yb at 2.90 Å [BNi₆Yb₃ tricapped trigonal prism]", "B2": "6 Ni at 2.03 Å and 3 Yb at 2.90 Å [BNi₆Yb₃ tricapped trigonal prism]"}, "lowest_mixture_of_other_formulas": [{"formula": "YbNi2", "space_group": "Fd-3m", "share_of_atoms": 0.438, "formation_energy_eV_per_atom": -0.316, "structure_is_from": "the Materials Project"}, {"formula": "YbNi2B2", "space_group": "C2/c", "share_of_atoms": 0.312, "formation_energy_eV_per_atom": -0.527, "structure_is_by_analogy": true}, {"formula": "YbNi4B", "space_group": "P6/mmm", "share_of_atoms": 0.25, "formation_energy_eV_per_atom": -0.393, "structure_is_from": "the Materials Project"}], "energy_above_that_mixture_meV_per_atom": -41}, "notes_on_the_results": {"notes": ["Another structure of this formula, one built by analogy with a form of Ca₃Ni₇B₂, in space group R-3m, lies 3 meV per atom below the crystal, which counts as a tie, and has nearly the same volume.", "The relaxed crystal is itself among the listed phases, one from the Materials Project, and the Materials Project or the COD lists a sample in its space group.", "DFT often gives a metal weak moments that the real one lacks, so this one's may not be real.", "Spin–orbit coupling takes its largest spin moment from 0.30 to 0.19 μB.", "No value is given for the states at the Fermi level or the Sommerfeld coefficient, since the states vary too steeply with energy there for an average to describe them."]}, "run_times": {"relaxation_and_ground_state": ["The learned potential PET-OMat, first guess at the structure, which DFT may not use (24 atoms): 15 s on 4 vCPUs (AMD EPYC).", "Our DFT code, r²SCAN single point, with its SCF unconverged (24 atoms, 50 k-points, spin-polarised): 7.0 min on 4 vCPUs (Intel Xeon).", "Our DFT code, r²SCAN single point, with its SCF unconverged, 3 runs (spin-polarised): from 4.3 min (24 atoms, 400 k-points) to 9.5 min (48 atoms, 72 k-points, light settings) on 16 vCPUs, summing to 19 min.", "Our DFT code, r²SCAN single point, 15 runs (24 atoms, spin-polarised): from 68 s to 16 min (both of those: 147 k-points, light settings) on 16 vCPUs, summing to 93 min.", "Our DFT code, r²SCAN single point, 3 runs (spin-polarised): from 14 min (24 atoms, 400 k-points) to 27 min (48 atoms, 72 k-points, light settings) on 32 vCPUs (Intel Xeon), summing to 61 min.", "Our DFT code, r²SCAN relaxation, with its SCF unconverged (24 atoms, 192 k-points, spin-polarised): 2.3 min on 16 vCPUs (AMD EPYC).", "Our DFT code, r²SCAN relaxation (24 atoms, 192 k-points, spin-polarised, 5 steps): 18 min on 16 vCPUs (AMD EPYC).", "Our DFT code, r²SCAN single point (24 atoms, 147 k-points, light settings): 23 s on 4 vCPUs (Intel Xeon).", "Our DFT code, r²SCAN single point, 5 runs: from 15 s (24 atoms, 400 k-points) to 3.2 min (48 atoms, 200 k-points, spin-polarised) on 16 vCPUs (AMD EPYC), summing to 6.8 min.", "Our DFT code, r²SCAN relaxation (48 atoms, 200 k-points, spin-polarised, 4 steps): 4.2 min on 16 vCPUs (AMD EPYC).", "Our DFT code, r²SCAN single point with band energies (48 atoms, 200 k-points, bands at 94 k-points, spin-polarised): 4.9 min on 16 vCPUs (AMD EPYC).", "Our DFT code, r²SCAN single point with density of states (48 atoms, 30 k-points, 240-point k-mesh for the density of states, spin-polarised): 99 s on 16 vCPUs (AMD EPYC).", "Our DFT code, r²SCAN+SOC single point with density of states (48 atoms, 30 k-points, 240-point k-mesh for the density of states): 7.8 min on 16 vCPUs (AMD EPYC).", "Together these used 75 vCPU-hours."]}}